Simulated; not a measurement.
{"material": "amorphous Ga₇₈Sn₂₂ oxide", "nominal_atomic_percent": {"Ga": 29.89, "O": 61.69, "Sn": 8.43}, "how_its_cells_were_made": "The learned potential PET-MAD-S 1.6 cooled 6 melts of about 100 atoms (starting temperature 3100 to 3900 K) at 69 to 85 K/ps, with its pressure corrected to DFT's, to 45% of their starting temperature, and then to 300 K in a few ps. VASP, in r²SCAN+rVV10 without spin, then relaxed each glass's atoms and volume at 0 K. Springs kept the hot anions from pairing. So fast a quench leaves more disorder than a real glass has, and the composition may really crystallise or unmix.", "cell": "Number 5 of 6. One cell's values scatter about the glass's.", "atoms_in_the_cell": {"Ga": 30, "O": 61, "Sn": 8}, "structure": {"method": "A learned potential's quench, last relaxed in r²SCAN+rVV10 by our DFT code.", "cubic_cell_side_angstrom": 10.601, "positions_angstrom": {"Ga": [[4.33, 3.32, 9.17], [6.46, 8.56, 4.17], [6.08, 2.87, 1.97], [2.16, 6.22, 9.3], [1.2, 6.48, 1.41], [7.69, 4.15, 10.05], [8.43, 1.22, 8.53], [2.2, 1.36, 0.35], [1.78, 1.36, 7.88], [6.56, 0.81, 4.48], [5.16, 5.94, 10.03], [0.87, 5.24, 4.21], [8.79, 1.47, 0.86], [6.79, 8.69, 8.69], [10.12, 2.45, 5.91], [9.48, 7.91, 3.23], [3.84, 7.7, 1.61], [1.28, 10.17, 5.26], [1.79, 9.51, 2.5], [4.9, 0.01, 1.83], [5.33, 0.53, 9.32], [9.8, 0.53, 3.32], [7.34, 9.36, 1.25], [0.24, 9.99, 10.11], [0.25, 7.93, 7.53], [3.31, 1.71, 3.69], [7.39, 3.66, 4.72], [3.44, 7.31, 4.58], [0.76, 3.19, 1.76], [5.55, 6.11, 7.02]], "O": [[3.06, 2.68, 7.66], [7.12, 2.37, 3.38], [5.41, 4.54, 1.93], [4.75, 9.53, 8.49], [4.7, 0.91, 4.93], [8.97, 1.01, 6.84], [8.72, 10.46, 1.76], [2.42, 8.59, 5.42], [1.03, 10.47, 1.11], [7.05, 0.01, 8.65], [8.37, 0.2, 4.42], [6.46, 9.72, 5.64], [2.23, 2.18, 2.08], [3.92, 1.72, 10.22], [2.48, 5.79, 4.96], [0.91, 3.79, 5.31], [9.9, 2.15, 2.22], [1.51, 4.95, 8.03], [1.67, 0.36, 9.38], [6.69, 2.39, 5.85], [2.42, 0.1, 6.74], [9.48, 0.62, 9.95], [2.1, 7.69, 8.08], [0.9, 2.94, 10.5], [0.08, 9.38, 3.49], [8.93, 5.38, 9.06], [7.09, 5.4, 6.49], [10.27, 6.38, 6.84], [3.47, 3.1, 4.95], [8.14, 8.31, 7.51], [0.26, 1.16, 4.8], [5.95, 4.34, 9.61], [1.08, 4.89, 2.39], [7.62, 7.87, 2.46], [4.49, 4.57, 6.95], [0.53, 5.74, 10.3], [5.02, 7.43, 3.49], [5.46, 2.08, 8.24], [5.39, 7.03, 0.88], [5.75, 7.02, 8.65], [4.56, 7.44, 6.19], [3.51, 9.51, 1.53], [2.42, 0.06, 3.78], [9.03, 3.9, 5.48], [7.33, 2.57, 0.6], [8.78, 2.96, 9.1], [5.97, 10.38, 0.38], [10.05, 6.34, 4.08], [10.54, 9.35, 6.4], [3.58, 5.02, 9.68], [6.21, 10.0, 2.96], [0.36, 2.51, 7.62], [7.99, 5.52, 0.8], [10.21, 7.48, 1.49], [8.29, 8.0, 4.83], [7.74, 8.3, 10.33], [2.3, 7.58, 2.81], [4.69, 1.71, 2.34], [7.41, 5.35, 3.94], [2.59, 7.11, 0.33], [10.41, 8.36, 9.36]], "Sn": [[8.72, 6.09, 5.67], [8.49, 9.73, 6.15], [4.79, 2.35, 6.35], [3.45, 8.91, 7.14], [6.63, 6.04, 2.25], [9.23, 6.91, 10.35], [2.52, 4.31, 6.38], [10.57, 4.04, 8.99]]}}, "density": {"method": "The volume that VASP's r²SCAN+rVV10 gave after the learned potential's quench.", "known_error": "It was 4% from the measured density (root mean square) in 45 oxide glasses and dense films.", "g_per_cm3": 5.6}, "thermal_conductivity": {"method": "Calculated by the harmonic theory of Allen and Feldman, in r²SCAN+rVV10 without spin, by our plane-wave PAW DFT code. That relaxed the cell's atoms again at its volume, to 0.003 eV/Å, and found its force constants by perturbation theory, at 500 eV and Γ. They were interpolated to 4×4×4 wavevectors, with the long-ranged forces of the Born charges. A mode's diffusivity sums its couplings to the others by the heat flux, and we gave that sum's delta function a Gaussian's standard deviation of 1.1 meV, which is four spacings of the lower half of the modes. The modes have Bose–Einstein statistics, and the structure is frozen at every temperature. Anharmonicity, the long free paths of sound waves, any electrons' heat and a film's interfaces are left out.", "known_error": "It usually reads low, and it failed its check on films. For about 55 bulk oxide glasses at room temperature, it gave a median 0.8 of the measured value, and 0.65 to 1.1 for eight in ten. About a quarter of those were measured as diffusivities, which we multiplied by our own heat capacities. For 19 oxide and nitride films the median was 0.8 too, but that range was 0.5 to 1.6, and it predicted the changes between one laboratory's films no better than assuming none. In–Zn and In–Ga–Zn oxides read 0.45 to 0.75, and no oxide of Hf or Zr could be checked. Other temperatures are nearly unchecked, and the cold values can be much lower still, as Si₃N₄'s was at 100 K.", "at_300_k_w_per_m_k": 0.893, "along_x_y_and_z_at_300_k_w_per_m_k": [0.898, 0.932, 0.848], "by_temperature_w_per_m_k": {"100 K": 0.482, "150 K": 0.648, "200 K": 0.76, "250 K": 0.838, "300 K": 0.893, "400 K": 0.96, "500 K": 0.998, "600 K": 1.02}}, "dielectric_response": {"method": "Perturbation theory in r²SCAN+rVV10 by our DFT code, on a shifted 2×2×2 mesh, with the ions' part from the harmonic modes at Γ. One soft mode can dominate that part in a cell.", "known_error": "These weren't themselves checked against measurements. In 356 oxide cells both constants were a median 2% above those of a method in VASP, whose static constant erred by about 25% against measured oxides. That one was 1.6 to 1.8 times too high for five of nine films with much La or Zr, and only 0.4 to 0.6 of the four highest measured constants, those of Nb₂O₅, SrTa₂O₆, LaLuO₃ and a bismuth borate.", "electronic_dielectric_constant": 3.8, "static_dielectric_constant": 12.2, "mean_born_charges_e": {"Ga": 3.02, "O": -2.01, "Sn": 4.0}}, "run_times": ["r²SCAN+rVV10 relaxation, perturbation theory with a field and Allen–Feldman sums in our DFT code (99 atoms): 573 s on 16 vCPUs (AMD EPYC)."]}